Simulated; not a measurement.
{"formula": "MgSn3Se4", "space_group": "R-3m", "property": "relaxed structure and formation energy", "method": {"name": "r²SCAN+rVV10", "program": "dft", "known_error": "On compounds with a large volume per atom in our tests, it missed measured formation enthalpies by 0.06 eV per atom and volumes by 1.7% on average. Its competing phases and elements may have used any of our builds. Put on one zero, their energies agreed within 0.13 meV per atom in nine of ten, but about one magnetic run in fifty ended in another state."}, "notes": ["A learned potential took the relaxation's first steps, and DFT finished it. No distortion of lower symmetry was looked for, except any that an order of spins or orbitals brings, so the crystal may be unstable against one.", "The values with spin–orbit coupling rest on a further run, with no atom moved. All the others leave it out.", "The hull is built from a list of measured and predicted phases of these elements, in the same method. Most of those were relaxed by a learned potential and then loosely by DFT, which in a few left the potential's cell as it was.", "A label such as Sn1 counts that element's sites, in the structure's order.", "The formation energy is relative to hcp Mg, grey Sn and trigonal Se.", "Our list of phases has no other structure of this formula, so none was compared."], "caution": "Some of these results are doubtful; see the notes after them.", "structure": {"cell": {"a": 4.149, "c": 40.916}, "sites": [["Mg", "3a", 0, 0, 0], ["Sn", "3b", 0, 0, 0.5], ["Sn", "6c", 0, 0, 0.2528], ["Se", "6c", 0, 0, 0.1234], ["Se", "6c", 0, 0, 0.369]], "relaxed_in": "r²SCAN+rVV10", "before_relaxation": {"source": "a calculated one from the Alexandria database", "space_group": "R-3m", "cell": {"a": 4.191, "c": 41.354}, "sites": [["Mg", "3a", 0, 0, 0], ["Sn", "3b", 0, 0, 0.5], ["Sn", "6c", 0, 0, 0.253], ["Se", "6c", 0, 0, 0.1233], ["Se", "6c", 0, 0, 0.3688]]}}, "values": {"formation_energy_eV_per_atom": -0.654, "energy_above_hull_meV_per_atom": 73, "cohesive_energy_eV_per_atom": 3.53, "band_gap_eV": 0.0, "states_at_fermi_level_per_eV_per_atom": 0.014, "unenhanced_sommerfeld_coefficient_mJ_per_K2_per_mol_of_atoms": 0.03, "density_g_per_cm3": 5.69, "volume_Å3_per_atom": 25.42, "magnetic_order": "none", "formation_energy_with_spin_orbit_eV_per_atom": -0.645, "band_gap_with_spin_orbit_eV": 0.0, "states_at_fermi_level_with_spin_orbit_per_eV_per_atom": 0.014, "dimensions_of_bonding": 3, "is_polar": false, "nearest_neighbours_Å": {"Mg–Se": 2.8, "Sn–Se": 2.97}, "neighbours": {"Mg": "6 Se at 2.80 Å [MgSe₆ octahedron, angles 85 to 95°]", "Sn1": "6 Se at 2.98 Å [SnSe₆ octahedron]", "Sn2": "6 Se (3 at 2.97 and 3 at 3.02 Å) [SnSe₆ octahedron]", "Se1": "6 Sn (3 at 2.97 and 3 at 2.98 Å)", "Se2": "3 Mg at 2.80 Å and 3 Sn at 3.02 Å"}, "lowest_mixture_of_other_formulas": [{"formula": "SnSe", "space_group": "Pnma", "share_of_atoms": 0.75, "formation_energy_eV_per_atom": -0.478, "structure_is_from": "the Materials Project"}, {"formula": "MgSe", "space_group": "Fm-3m", "share_of_atoms": 0.25, "formation_energy_eV_per_atom": -1.473, "structure_is_from": "the Materials Project"}], "energy_above_that_mixture_meV_per_atom": 73}, "notes_on_the_results": {"notes": ["The states at the Fermi level are averaged over about 0.1 eV. The mesh of k-points doesn't resolve so few, so they and the Sommerfeld coefficient are only rough.", "Through its 6 Se, Mg shares edges with 6 Mg and 6 Sn, and corners with 6 Sn. Through its 6 Se, Sn1 shares edges with 12 Sn, and corners with 6 Sn (Sn–Se–Sn 180°). Through its 6 Se, Sn2 shares edges with 3 Mg and 9 Sn, and corners with 3 Mg and 3 Sn (Sn–Se–Sn 180°).", "No moments survive from a start with parallel spins.", "It has no gap, as the valence and conduction bands overlap, by at least 0.12 eV.", "With spin–orbit coupling it has no gap, as the valence and conduction bands overlap by at least 0.08 eV. Without it there is none, as they overlap by at least 0.12 eV. The two overlaps come from different k-points, so a change in them needn't all be the coupling's.", "Its bands, in r²SCAN+rVV10, touch or overlap only slightly, and that functional can close a real gap."]}, "run_times": {"relaxation_and_ground_state": ["The learned potential PET-MAD, first guess at the structure, which DFT may not use (8 atoms): 11 s on 4 vCPUs (AMD EPYC).", "r²SCAN+rVV10 single point, 4 runs (8 atoms): from 6 s (100 k-points, light settings) to 11 s (196 k-points) on 4 vCPUs (AMD EPYC), summing to 38 s.", "r²SCAN+rVV10 relaxation (8 atoms, 98 k-points, 5 steps): 15 s on 4 vCPUs (AMD EPYC).", "r²SCAN+rVV10 relaxation (8 atoms, 196 k-points, 4 steps): 8 s on 16 vCPUs (AMD EPYC).", "r²SCAN+rVV10 single point with band energies, 2 runs (8 atoms, 128 k-points): 8 s (bands at 89 k-points) and 15 s (bands at 439 k-points) on 16 vCPUs (AMD EPYC).", "r²SCAN+rVV10 single point with band energies, 2 runs (8 atoms, 128 k-points): 11 s (bands at 43 k-points) and 12 s (bands at 33 k-points) on 4 vCPUs (AMD EPYC).", "r²SCAN+rVV10 single point with density of states (8 atoms, 98 k-points, 784-point k-mesh for the density of states): 7 s on 16 vCPUs (AMD EPYC).", "r²SCAN+rVV10+SOC single point with density of states (8 atoms, 98 k-points, 784-point k-mesh for the density of states): 21 s on 16 vCPUs (AMD EPYC).", "r²SCAN+rVV10+SOC single point with band energies (8 atoms, 98 k-points, bands at 10 k-points): 10 s on 16 vCPUs (AMD EPYC).", "Together these used 24 vCPU-minutes."]}}